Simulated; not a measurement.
{"formula": "NaYCl4", "space_group": "P2/c", "property": "effective masses", "method": {"name": "r²SCAN+rVV10 without spin–orbit coupling or phonons, as the bare bands' conductivity masses, averaged over each edge's carriers at 300 K", "program": "The DFT code and BoltzTraP2 26.3.1", "known_error": "We have no test on bands as narrow as its holes', whose masses depend strongly on the functional, and whose real carriers often hop as small polarons, while in our tests the electrons' masses of 12 semiconductors were 8% off HSE06's."}, "notes": ["A carrier's mass is the harmonic mean over directions.", "The distance to the next band is the least at one k-point, among the states within 0.1 eV of the edge.", "Coordinates of k are in the reciprocal axes of the conventional cell.", "The remaining notes are on the crystal's structure and ground state.", "The gap of a halide in r²SCAN+rVV10 is typically 25 to 35% too narrow, by our tests."], "caution": "The crystal's structure or ground state is in some doubt; see the notes after the results.", "structure": {"cell": {"a": 6.253, "b": 7.593, "c": 6.736, "beta": 91.2}, "sites": [["Na", "2e", 0, 0.145, 0.25], ["Y", "2f", 0.5, 0.6595, 0.25], ["Cl", "4g", 0.2457, 0.1182, 0.5871], ["Cl", "4g", 0.2678, 0.3959, 0.0716]], "relaxed_in": "r²SCAN+rVV10", "starting_structure": "a guess, made by putting other elements into another crystal's structure, and relaxing or resizing it with learned potentials"}, "values": {"electron_mass_mₑ": 2.1, "electron_masses_by_direction_mₑ": {"at 4° from c": 1.3, "along b": 2.4, "at 4° from the normal to the bc plane": 3.7}, "electron_density_of_states_mass_mₑ": 3.0, "effective_density_of_conduction_states_at_300_K_per_cm3": 1.3e+20, "conduction_bottom_at": "near k = (0.05, 0, 0.44)", "distance_to_the_next_conduction_band_eV": 0.0, "hole_mass_mₑ": 5.1, "hole_masses_by_direction_mₑ": {"at 21° from a": 2.2, "at 21° from the normal to the ab plane": 11, "along b": 22}, "hole_density_of_states_mass_mₑ": 8.4, "effective_density_of_valence_states_at_300_K_per_cm3": 6.1e+20, "valence_top_at": "zone-boundary point k = (0, 0.5, 0)", "distance_to_the_next_valence_band_eV": 0.06}, "ground_state": {"method": "r²SCAN+rVV10", "program": "dft", "energy_above_hull_meV_per_atom": 9, "magnetic_order": "none"}, "notes_on_the_results": {"notes": ["The remaining notes are on the crystal's structure and ground state.", "The crystal lies 9 meV per atom above another structure of this formula, one from the Materials Project in space group P-1."]}, "run_times": {"this_property": ["r²SCAN+rVV10 single point with band energies, 6 runs (12 atoms, 36 k-points): from 7 s (bands at 53 k-points) to 21 s (bands at 320 k-points) on 16 vCPUs (Intel Xeon), summing to 87 s.", "r²SCAN+rVV10 single point with band energies (12 atoms, 36 k-points, bands at 2 k-points): 19 s on 4 vCPUs (Intel Xeon).", "BoltzTraP2, band interpolation and Boltzmann transport (12 atoms, 10 bands, 654 irreducible k-points): 31 s on 4 vCPUs (AMD EPYC).", "Together these used 27 vCPU-minutes."]}}